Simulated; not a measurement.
{"what": "Modifying a surface, as before an etch: added H, on bare Pd(111)", "coverage": "6 H atoms in the cell, which is 7.6 per nm², or 1/2 for each (1×1) cell of the unreconstructed face", "series": "The coverage changes, through 1, 3, 4, 6, 9, 12 and 18 in the cell.", "method": "Plane-wave PAW DFT in our DFT code, with a smooth cutoff centred on 570 eV, a shifted 4×4 mesh, a dipole correction, and Gaussian smearing of 0.2 eV, extrapolated to zero. Slabs and gases were relaxed in r²SCAN+rVV10. RPBE and rev-vdW-DF2 are single points on the r²SCAN+rVV10 structures and lattice, and of those only rev-vdW-DF2 has dispersion. The cell keeps the untreated lattice, so a modified layer can be strained. Energies have no zero-point, thermal or spin–orbit terms, and none is a barrier. Each slab's energy had a search for lower electronic states, spin-polarised ones included. Each gas is the lowest of a few shapes, in each functional's own lowest spin, which needn't be the measured ground state.", "starting_surface": "Pd₆₀, over 78.6 Å². The slab was cut from the bulk crystal, with 5 atomic layers. The lowest 2 are held at the bulk's places.", "search": "Basin hopping with short anneals, on the learned potentials PET-MAD-XS and PET-MAD-S (1.6), which have no spin, tried 10,951 structures, with the added atoms on the surface, in its bonds and beneath it. The lowest structures with other added elements were also tried here, first on a learned potential. The surface's own atoms could move, but none was added or lost. A structure didn't count if a molecule had come off (but for a hydride that hydrogen bonds hold), if two like added atoms had bonded, if one lay among the held atoms, or if it stood over 6 Å above the starting top. DFT calculated 16 of them and relaxed 5, with PET-MAD-S choosing the optimiser's steps. The lowest in this cell needn't be the real surface's form, nor one that it can reach.", "known_errors": "This kind's check against measurements passed for structures, and missed for energies and levels. In r²SCAN+rVV10, 25 bond lengths of adatoms on metals, Si and Ge were off by a mean 1.3% (0.03 Å), and the commonest site was right in all 30 layers, though for I on Ni(100) the lowest structure was a rebuilt one, and not the measured overlayer. It overbound H, O, Cl and I on metals by a mean 12% of the bond to the free atom (0.41 eV in 14 cases, against a mark of 8%), and by 28% in the four with a halogen. On those 14, rev-vdW-DF2 erred by 12% and RPBE by 5%. They take the lowest calculated coverage, which can be below the measured one. In r²SCAN+rVV10, eight changes of a work function, ionisation energy or electron affinity were off by a mean 38% (0.51 eV, against a mark of 25%), and 11 of 12 measured signs were right. The largest error was 87% (2.6 eV), for O on diamond, where the search found a rebuilt layer that the real surface needn't have. Against nine measured enthalpies of reactions among main-group gases, the bare electronic energies were off by a mean 2% (0.16 eV) in r²SCAN+rVV10, 8% in RPBE, 5% in rev-vdW-DF2 and 2% in HSE06. Against four of tungsten's fluorides, which also lack spin–orbit coupling, r²SCAN+rVV10 overbound by a mean 7% (0.9 eV). Removal energies haven't been checked against measurements, and aren't etch rates. They can jump by several eV between coverages, with how well the hole heals. Of about 1,600 whose remaining atoms another calculation also reached, a fifth were over 10% lower with the rest in its lowest known form. RPBE's removal energies can be far below the others'. In one test each on Si, TiN and HfO₂, relaxing the slabs in RPBE at its own volume raised them by 1, 5 and 19% (up to 0.65 eV), which closed under a fifth of that difference. A second search, twice as hard and from another seed, ended over 0.05 eV a cell above or below the first in 3 of 78 plain overlayers, and in 33 of 76 rebuilt layers. Those 33 differed by a median 3% of the mean reaction energy (0.04 eV), and four by over 10%. On the same structures and one k-point, VASP differed from our DFT code by a mean 0.7% in both 173 reaction energies (0.01 eV) and 100 removal energies (0.03 eV).", "doubts": ["Some of these results are doubtful; see the notes after them."], "lowest_structure_in_r²SCAN+rVV10": "The added atoms lie on the surface, and break none of its back bonds.", "reaction_energies_eV (negative is downhill)": [{"reaction": "1/2 H₂(g) → H(surface)", "mean_from_the_starting_surface": {"r²SCAN+rVV10": -0.61, "RPBE": -0.34, "rev-vdW-DF2": -0.52}, "methods_on_its_sign": "they agree", "mean_from_4_to_6_in_the_cell": {"r²SCAN+rVV10": -0.57, "RPBE": -0.29, "rev-vdW-DF2": -0.48}}, {"reaction": "H(g) → H(surface)", "mean_from_the_starting_surface": {"r²SCAN+rVV10": -2.95, "RPBE": -2.63, "rev-vdW-DF2": -2.95}, "methods_on_its_sign": "they agree"}], "taking_off_an_atom": {"about": "The energy to take one atom of the surface into the gas, alone or with ligands from within 5 Å. PET-MAD-S ranked up to 12 unlike atoms that have enough within that reach, mostly with only their own and the nearest others, and DFT relaxed what the easiest of those left behind. That had no further search, so each value is an upper bound on its reaction's energy in this cell. A lone atom was taken from a modified site. Bonds and moves are net changes, since a like atom can drop into the hole. Only these products were tried.", "from_this_surface": [{"leaves_as": "Pd(g)", "its_unpaired_electrons_in_r²SCAN+rVV10": 0, "energy_eV": {"r²SCAN+rVV10": 5.49, "RPBE": 3.85, "rev-vdW-DF2": 4.99}, "methods_on_the_sign": "they agree", "bonds_cut": {"Pd–Pd": 9, "Pd–H": 1}, "atoms_tried": 5, "largest_move_of_the_rest_Å": 0.19, "doubts": ["Some of these results are doubtful; see the notes after them."], "notes_on_the_results": {"doubts": ["It's magnetic in r²SCAN+rVV10 (20.2 μB over all atoms) but hardly or not at all in RPBE, so that may be r²SCAN's known excess of magnetism.", "In r²SCAN+rVV10 the program warned of: unconfirmed state.", "In RPBE the program warned of: unconfirmed state.", "In rev-vdW-DF2 the program warned of: unconfirmed state."]}}], "from_the_starting_surface": [{"leaves_as": "Pd(g)", "its_unpaired_electrons_in_r²SCAN+rVV10": 0, "energy_eV": {"r²SCAN+rVV10": 5.48, "RPBE": 3.9, "rev-vdW-DF2": 4.99}, "methods_on_the_sign": "they agree", "bonds_cut": {"Pd–Pd": 9}, "atoms_tried": 1, "largest_move_of_the_rest_Å": 0.06, "doubts": ["Some of these results are doubtful; see the notes after them."], "notes_on_the_results": {"doubts": ["It's magnetic in r²SCAN+rVV10 (23.8 μB over all atoms) but hardly or not at all in RPBE, so that may be r²SCAN's known excess of magnetism.", "In r²SCAN+rVV10 the program warned of: unconfirmed state.", "In RPBE the program warned of: unconfirmed state.", "In rev-vdW-DF2 the program warned of: unconfirmed state."]}}]}, "the_modified_layer": {"about": "All in r²SCAN+rVV10, as means over each group. For the surface's own atoms, two numbers are the values before and after the modification. Bonds are judged by distance. A back bond joins two of the starting surface's atoms, other than H and terminal groups, and counts as broken once it's 25% longer or another atom has gone into it. ICOHP (more negative for a stronger covalent bond, and not a bond energy) and the bond order ICOBI come from our DFT code's own, still provisional projection, and compare only between bonds of the same elements. Bader's charges are left out where their basins are in doubt. Löwdin's depend on the projection, and show only trends.", "added_atoms": [{"atoms": "6 H, bonded to 3 Pd, in an fcc hollow", "height_over_those_Å": 0.8, "Bader_charge_e": -0.1, "Löwdin_charge_e": -0.14, "H–Pd": {"length_Å": 1.793, "ICOHP_eV": -1.69, "ICOBI": 0.25}}], "lowest_and_highest_added_atom_over_the_starting_top_Å": [0.84, 0.85], "mean_distance_to_the_nearest_like_added_atom_Å": {"H": 2.77}, "the_surface's_atoms": [{"atoms": "6 Pd, bonded to 1 H of the added atoms", "rise_Å": 0.02, "Bader_charge_e": [-0.04, 0.01], "change_of_Löwdin_charge_e": 0.06, "size_of_the_Hirshfeld_moment_μB": [0.35, 0.17], "back_bonds_an_atom": {"before": 9.0, "kept": 9.0}, "kept_back_bonds": {"to": "Pd", "length_Å": [2.754, 2.751], "ICOHP_eV": [-0.91, -0.85], "ICOBI": [0.171, 0.151]}}, {"atoms": "6 Pd, bonded to 2 H of the added atoms", "rise_Å": 0.05, "Bader_charge_e": [-0.04, 0.06], "change_of_Löwdin_charge_e": 0.13, "size_of_the_Hirshfeld_moment_μB": [0.35, 0.1], "back_bonds_an_atom": {"before": 9.0, "kept": 9.0}, "kept_back_bonds": {"to": "Pd", "length_Å": [2.754, 2.77], "ICOHP_eV": [-0.91, -0.76], "ICOBI": [0.171, 0.139]}}], "broken_back_bonds_in_the_cell": 0, "the_cell's_net_and_summed_absolute_moments_μB": {"before": [24.22, 24.2], "after": [20.52, 20.5]}}, "levels_eV": {"work_function_before_and_after": {"r²SCAN+rVV10": [5.26, 5.44], "RPBE": [5.03, 5.17], "rev-vdW-DF2": [5.5, 5.59]}, "its_change": {"r²SCAN+rVV10": 0.18, "RPBE": 0.14, "rev-vdW-DF2": 0.09}}, "other_structures": {"others_that_r²SCAN+rVV10_relaxed_to_within_0.01_to_0.2_eV_a_cell": 2, "some_with_other_sites_or_bonds (which needn't be the next lowest)": [{"r²SCAN+rVV10_energy_above_this_one_eV_a_cell": 0.41, "added_atoms": "5 H bonded to 3 Pd, in an fcc hollow; 1 H bonded to 3 Pd, with at least one of those over 0.6 Å above it. Broken bonds of the surface's own: 0."}]}, "structure": {"about": "Relaxed in r²SCAN+rVV10, in Cartesian Å, and without its 36 deepest atoms.", "cell": [[9.529, 0.0, 0.0], [-4.765, 8.253, 0.0], [0.0, 0.0, 28.0]], "added": ["H -0.01 5.50 11.83", "H 4.76 5.51 11.83", "H 7.13 4.09 11.82", "H 2.37 4.09 11.82", "H 0.02 0.04 11.82", "H 4.78 0.04 11.82"], "others": ["Pd -3.17 5.52 11.04", "Pd 1.60 5.52 11.04", "Pd -0.79 4.10 11.03", "Pd 3.98 4.10 11.03", "Pd 3.95 6.89 11.03", "Pd -0.81 6.89 11.03", "Pd 6.38 0.01 11.00", "Pd 1.61 0.01 11.00", "Pd 6.35 2.72 11.00", "Pd 1.58 2.72 11.00", "Pd 3.96 1.39 10.99", "Pd -0.80 1.39 10.99", "Pd -1.59 5.50 8.74", "Pd 3.17 5.50 8.74", "Pd 5.56 4.13 8.74", "Pd 0.79 4.13 8.74", "Pd 5.56 6.88 8.73", "Pd 0.79 6.88 8.73", "Pd -1.59 2.75 8.73", "Pd 3.18 2.75 8.73", "Pd 3.18 0.00 8.73", "Pd 7.95 0.00 8.73", "Pd 5.56 1.37 8.72", "Pd 0.80 1.37 8.72"]}, "notes_on_the_results": {"doubts": ["It's magnetic in r²SCAN+rVV10 (20.5 μB over all atoms) but hardly or not at all in RPBE, so that may be r²SCAN's known excess of magnetism.", "In r²SCAN+rVV10 the program warned of: unconfirmed state.", "In RPBE the program warned of: unconfirmed state.", "In rev-vdW-DF2 the program warned of: unconfirmed state.", "Of the starting surface: It's magnetic in r²SCAN+rVV10 (24.2 μB over all atoms) but hardly or not at all in RPBE, so that may be r²SCAN's known excess of magnetism."]}, "run_times": ["r²SCAN+rVV10 relaxation of the starting surface in our DFT code, with other functionals' single points (60 atoms): 1,795 s on 16 vCPUs (AMD EPYC).", "r²SCAN+rVV10 relaxations of a gas in our DFT code, with other functionals' single points, 3 runs (1 to 2 atoms): 29 to 261 s each on 8 vCPUs (AMD EPYC).", "relaxations with the treatment undone, on the learned potential PET-MAD-S (1.6): 20 s on 32 vCPUs (AMD EPYC).", "r²SCAN+rVV10 relaxations of the surfaces that products leave behind, in our DFT code, with other functionals' single points, 2 runs (59 to 65 atoms): 1,076 to 1,161 s each on 32 vCPUs (AMD EPYC).", "basin hopping on the learned potentials PET-MAD-XS and PET-MAD-S (1.6), 2 runs (66 atoms): 1,086 to 1,126 s each on 16 vCPUs (AMD EPYC, Intel Xeon).", "r²SCAN+rVV10 relaxations of a coverage's candidates in our DFT code, with other functionals' single points (66 atoms): 5,078 s on 32 vCPUs (Intel Xeon).", "relaxations with a learned potential, and not DFT (66 atoms): 1 s on one shared H100."]}